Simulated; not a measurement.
{"formula": "Ge2TeSe", "space_group": "Pm", "property": "band gap", "method": {"name": "HSE06, without phonons or spin–orbit coupling, but for the values that name the coupling", "program": "dft"}, "notes": ["HSE06's band edges were sought on its k-mesh, at points where the ground state's bands lie at or near their edges, and where its own levels pointed to a narrower gap. So a place that symmetry doesn't fix is usually taken from those bands, and is only rough.", "The change that spin–orbit coupling makes to the gap is from HSE06 made self-consistent with it.", "The gap with the coupling is the one to compare with measurement.", "In our tests on 16 gaps under 4 eV, HSE06 with the coupling was 0.2 eV narrower than measured on average, and it can be 1 eV narrower in an ionic crystal.", "Coordinates of k are in the reciprocal axes of the conventional cell."], "caution": "Some of these results are doubtful; see the notes after them.", "structure": {"cell": {"a": 4.276, "b": 4.045, "c": 5.91, "beta": 94.32}, "sites": [["Ge", "1a", 0, 0, 0], ["Ge", "1b", 0.4645, 0.5, 0.4688], ["Te", "1a", 0.9223, 0, 0.5162], ["Se", "1b", 0.3965, 0.5, 0.03]], "relaxed_in": "r²SCAN+rVV10", "starting_structure": "an ordered model of a disordered alloy, made by putting other elements into a structure from the Materials Project or the Crystallography Open Database and relaxing it with the learned potential PET-OMat"}, "values": {"band_gap_eV": 0.2, "gap_type": "indirect, but nearly direct", "valence_top_at": "near k = (0.47, 0, 0.4)", "conduction_bottom_at": "zone-boundary point k = (0, 0.5, 0.5)", "least_direct_gap_eV": 0.21, "least_direct_gap_at": "near k = (0.47, 0, 0.4)", "band_gap_with_spin_orbit_eV": 0.1, "least_direct_gap_with_spin_orbit_eV": 0.11}, "ground_state": {"method": "r²SCAN+rVV10", "program": "dft", "energy_above_hull_meV_per_atom": 58, "band_gap_eV": 0.0, "band_gap_with_spin_orbit_eV": 0.0, "magnetic_order": "none"}, "notes_on_the_results": {"notes": ["In so narrow a gap the coupling may have inverted the bands, which this calculation doesn't check.", "The remaining notes are on the crystal's structure and ground state.", "The ground state's bands, in r²SCAN+rVV10, touch or overlap only slightly, and that functional can close a real gap."], "on_the_method": {"known_error": "In our tests on 27 semiconductors to which it gave under 1 eV, HSE06 missed the measured gap by 0.2 eV on average."}}, "run_times": {"this_property": ["HSE06 single point with band energies, 3 runs (4 atoms, 168 k-points): from 20 s (bands at 9 k-points) to 27 s (bands at 6 k-points) on 16 vCPUs (AMD EPYC), summing to 71 s.", "HSE06+SOC single point with band energies, 4 runs (4 atoms, 168 k-points): from 2.0 min (bands at 2 k-points) to 3.2 min (bands at 9 k-points) on 16 vCPUs (AMD EPYC), summing to 11 min.", "Together these used 3.3 vCPU-hours."]}}